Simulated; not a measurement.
{"formula": "Pb3O2(OH)Cl", "space_group": "Pmc2_1", "property": "effective masses", "method": {"name": "r²SCAN+rVV10 without spin–orbit coupling or phonons, as the bare bands' conductivity masses, averaged over each edge's carriers at 300 K", "program": "The DFT code and BoltzTraP2 26.3.1", "known_error": "In our tests against HSE06 with spin–orbit coupling, r²SCAN's mean masses were 8% off for the electrons of 12 semiconductors and 13% off for the holes of nine, which were mostly too light."}, "notes": ["The layers lie in the ac plane.", "A carrier's mass is the harmonic mean over directions.", "The distance to the next band is the least at one k-point, among the states within 0.1 eV of the edge.", "Spin–orbit coupling on its heavy atoms can change the masses markedly.", "Coordinates of k are in the reciprocal axes of the conventional cell.", "The remaining notes are on the crystal's structure and ground state.", "The gap in r²SCAN+rVV10 is typically 20 to 30% too narrow, by our tests.", "With spin–orbit coupling a gap in r²SCAN+rVV10 is usually too narrow, so it needn't be nearer the real one than the gap without."], "caution": "The crystal's structure or ground state is in some doubt; see the notes after the results.", "structure": {"cell": {"a": 5.791, "b": 6.87, "c": 15.079}, "sites": [["Pb", "2a", 0, 0.0354, 0], ["Pb", "2a", 0, 0.1255, 0.273], ["Pb", "2a", 0, 0.4296, 0.61], ["Pb", "2b", 0.5, 0.0854, 0.6407], ["Pb", "2b", 0.5, 0.2105, 0.8737], ["Pb", "2b", 0.5, 0.2949, 0.4278], ["O", "2a", 0, 0.2002, 0.7248], ["O", "2b", 0.5, 0.1646, 0.0289], ["O", "4c", 0.248, 0.0415, 0.3783], ["O", "4c", 0.2506, 0.2157, 0.5489], ["H", "2a", 0, 0.2797, 0.7785], ["H", "2b", 0.5, 0.2831, 0.0643], ["Cl", "2a", 0, 0.4716, 0.8959], ["Cl", "2b", 0.5, 0.4545, 0.1988]], "relaxed_in": "r²SCAN+rVV10", "starting_structure": "a measured one from the Crystallography Open Database"}, "values": {"electron_mass_mₑ": 0.54, "electron_masses_by_direction_mₑ": {"along c": 0.45, "along a": 0.54, "along b": 0.68}, "electron_mass_within_layers_mₑ": 0.49, "electron_density_of_states_mass_mₑ": 0.53, "effective_density_of_conduction_states_at_300_K_per_cm3": 9.7e+18, "conduction_bottom_at": "Γ", "distance_to_the_next_conduction_band_eV": 0.56, "hole_mass_mₑ": 2.4, "hole_masses_by_direction_mₑ": {"along b": 1.2, "along c": 3.9, "along a": 7.2}, "hole_mass_within_layers_mₑ": 5.1, "hole_density_of_states_mass_mₑ": 4.4, "effective_density_of_valence_states_at_300_K_per_cm3": 2.3e+20, "valence_top_at": "near k = (0.18, 0, 0)", "distance_to_the_next_valence_band_eV": 0.0}, "ground_state": {"method": "r²SCAN+rVV10", "program": "dft", "energy_above_hull_meV_per_atom": 0, "magnetic_order": "none"}, "notes_on_the_results": {"notes": ["The valence band comes within 0.02 eV of its top at Γ too.", "The remaining notes are on the crystal's structure and ground state.", "The ground state's band edges weren't searched for again with spin–orbit coupling, so its gap with that may be too wide."]}, "run_times": {"this_property": ["r²SCAN+rVV10 single point with band energies, 6 runs (32 atoms, 18 k-points): from 17 s (bands at 42 k-points) to 3.1 min (bands at 320 k-points) on 16 vCPUs (AMD EPYC), summing to 9.1 min.", "r²SCAN+rVV10 single point with band energies (32 atoms, 18 k-points, bands at 1 k-point): 31 s on 4 vCPUs (AMD EPYC).", "BoltzTraP2, band interpolation and Boltzmann transport (32 atoms, 7 bands, 447 irreducible k-points): 10 s on 4 vCPUs (AMD EPYC).", "Together these used 2.5 vCPU-hours."]}}